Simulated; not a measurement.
{"formula": "CrZrSnO6", "space_group": "P4_2nm", "property": "magnetic ground state among collinear orders", "method": {"name": "r²SCAN+U (U = 1 eV on Cr)", "program": "dft", "known_error": "On oxides and halides with a U in our tests, it told rightly whether a magnet has a net moment or is an antiferromagnet in 158 of 184, missed measured ordered moments by 0.3 μB on average, and gave an order to 10 of 11 that really have none. Its competing phases and elements may have used one too. Put on one zero, their energies agreed within 0.13 meV per atom in nine of ten, but about one magnetic run in fifty ended in another state."}, "notes": ["The moments are spins alone, and a site's is that within a sphere whose radius is about 0.4 of its atom's shortest bond.", "A label such as O3 counts that element's sites, in the structure's order.", "The values with spin–orbit coupling rest on a further run, with no atom moved and the spins started along c. All the others leave it out."], "caution": "Some of these results are doubtful; see the notes after them.", "values": {"magnetic_order": "antiferromagnetic", "kind_of_order_is_decided_in_this_method": true, "net_moment_μB_per_formula_unit": 0.0, "site_moments_μB": {"Cr": [1.76, -1.76], "O3": [0.06, -0.06]}, "with_spin_orbit": {"sizes_of_spin_moments_μB": {"Cr": 1.76}}, "without_it_on_the_same_k_points": {"sizes_of_spin_moments_μB": {"Cr": 1.76}}, "list_of_orders": [{"order": "the ground state's order (spins opposed in all of the Cr–Cr pairs at 4.69 Å and half at 5.75 Å)", "energy_meV_per_magnetic_atom": -1.0}, {"order": "parallel spins", "energy_meV_per_magnetic_atom": 0}, {"order": "spins opposed in half of the Cr–Cr pairs at 4.69 Å and half at 5.75 Å", "energy_meV_per_magnetic_atom": 0.7}, {"order": "spins opposed in none of the Cr–Cr pairs at 4.69 Å and half at 5.75 Å", "energy_meV_per_magnetic_atom": 1.2}]}, "structure": {"cell": {"a": 4.687, "c": 9.4}, "sites": [["Cr", "2a", 0, 0, 0], ["Zr", "2a", 0, 0, 0.3301], ["Sn", "2a", 0, 0, 0.6668], ["O", "4c", 0.1878, 0.1878, 0.8427], ["O", "4c", 0.1925, 0.1925, 0.1573], ["O", "4c", 0.2126, 0.2126, 0.5017]], "relaxed_in": "r²SCAN+U (U = 1 eV on Cr)", "starting_structure": "a calculated one from the Alexandria database"}, "ground_state": {"method": "r²SCAN+U", "program": "dft", "energy_above_hull_meV_per_atom": 109}, "notes_on_the_results": {"notes": ["By their coarse meshes of k-points, the list's energies can be several meV off.", "Spins are opposed in all of the Cr–Cr pairs at 4.69 Å and in half at 5.75 Å. The spins form (111) layers 1.6 Å apart, two up and two down.", "This is the lowest state found from eight collinear starts. The list's distances and energies, per Cr, are from rougher runs with fewer k-points, on the structure relaxed from parallel spins. With the full k-points, and relaxed only where that promised a gain, this state lies 1.0 meV per Cr below parallel spins. Relaxing this order promised next to no gain, so its structure is the one to which the parallel start relaxed. The list leaves out further states, from +2.4 up.", "The electrons with a U may settle in several states, and this is the lowest that a search found in this cell.", "In our tests on oxides of tetravalent or pentavalent Cr, so narrow a gap in r²SCAN with a U was typically a quarter of HSE06's. So it may be several times too narrow, though the only one that we could set against measurement was too wide."]}}